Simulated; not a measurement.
{"formula": "La2Rh2Zn15", "space_group": "R-3m", "property": "relaxed structure and formation energy", "method": {"name": "r²SCAN", "program": "dft", "known_error": "On alloys and other crystals with few anions or none in our tests, it missed measured formation enthalpies by 0.05 eV per atom and volumes by 1.5% on average. Its competing phases and elements may have used any of our builds. Put on one zero, their energies agreed within 0.13 meV per atom in nine of ten, but about one magnetic run in fifty ended in another state."}, "notes": ["A learned potential took the relaxation's first steps, and DFT finished it. No distortion of lower symmetry was looked for, except any that an order of spins or orbitals brings, so the crystal may be unstable against one.", "The hull is built from a list of measured and predicted phases of these elements, in the same method. Most of those were relaxed by a learned potential and then loosely by DFT, which in a few left the potential's cell as it was.", "In our tests the cohesive energies of 22 transition metals missed by 0.4 eV per atom on average, and a compound carries its elements' errors in proportion.", "The states at the Fermi level are averaged over about 0.1 eV.", "A label such as Zn1 counts that element's sites, in the structure's order.", "The formation energy is relative to double hcp La, fcc Rh and hcp Zn.", "Our list of phases has no other structure of this formula, so none was compared."], "values": {"formation_energy_eV_per_atom": -0.359, "energy_above_hull_meV_per_atom": 28, "cohesive_energy_eV_per_atom": 2.51, "band_gap_eV": 0.0, "states_at_fermi_level_per_eV_per_atom": 0.35, "unenhanced_sommerfeld_coefficient_mJ_per_K2_per_mol_of_atoms": 0.83, "density_g_per_cm3": 7.92, "volume_Å3_per_atom": 16.16, "magnetic_order": "none", "dimensions_of_bonding": 3, "is_polar": false, "nearest_neighbours_Å": {"Zn–Zn": 2.51, "Rh–Zn": 2.71, "La–Rh": 2.92}, "neighbours": {"La": "1 Rh at 2.92 Å and 18 Zn at 3.28 to 3.49 Å", "Rh": "12 Zn (3 at 2.71, 3 at 2.75 and 6 at 2.89 Å), 1 Rh at 2.87 Å and 1 La at 2.92 Å", "Zn1": "8 Zn (4 at 2.54 and 4 at 2.61 Å), 2 Rh at 2.71 Å and 2 La at 3.41 Å [icosahedron]", "Zn2": "8 Zn at 2.51 to 2.84 Å, 2 Rh at 2.89 Å and 2 La at 3.30 Å [distorted icosahedron]", "Zn3": "8 Zn at 2.61 to 2.84 Å, 1 Rh at 2.75 Å and 3 La (1 at 3.28, 1 at 3.30 and 1 at 3.49 Å)"}, "lowest_mixture_of_other_formulas": [{"formula": "La2Zn17", "space_group": "R-3m", "share_of_atoms": 0.652, "formation_energy_eV_per_atom": -0.298, "structure_is_from": "the Materials Project"}, {"formula": "LaRh2Zn3", "space_group": "P6/mmm", "share_of_atoms": 0.22, "formation_energy_eV_per_atom": -0.65, "structure_is_from": "our own calculations"}, {"formula": "RhZn3", "space_group": "I4/mmm", "share_of_atoms": 0.128, "formation_energy_eV_per_atom": -0.386, "structure_is_from": "Alexandria"}], "energy_above_that_mixture_meV_per_atom": 28}, "structure": {"cell": {"a": 9.051, "c": 12.984}, "sites": [["La", "6c", 0, 0, 0.3355], ["Rh", "6c", 0, 0, 0.1106], ["Zn", "9d", 0.5, 0, 0.5], ["Zn", "18f", 0.2773, 0, 0], ["Zn", "18h", 0.1659, 0.8341, 0.1795]], "relaxed_in": "r²SCAN", "before_relaxation": {"source": "a calculated one from the Alexandria database", "space_group": "R-3m", "cell": {"a": 9.14, "c": 13.155}, "sites": [["La", "6c", 0, 0, 0.3353], ["Rh", "6c", 0, 0, 0.1116], ["Zn", "9d", 0.5, 0, 0.5], ["Zn", "18f", 0.279, 0, 0], ["Zn", "18h", 0.1664, 0.8336, 0.1816]]}}, "notes_on_the_results": {"notes": ["The relaxed crystal is itself among the listed phases, one from Alexandria.", "No lower state came from starting with parallel or opposed spins."]}, "run_times": {"relaxation_and_ground_state": ["The learned potential PET-MAD, first guess at the structure, which DFT may not use (19 atoms): 11 s on 4 vCPUs (AMD EPYC).", "r²SCAN single point, 3 runs (19 atoms): from 15 s (112 k-points, light settings) to 20 s (32 k-points, spin-polarised) on 4 vCPUs (AMD EPYC), summing to 52 s.", "r²SCAN single point, 8 runs: from 10 s (19 atoms, 112 k-points, spin-polarised, light settings) to 26 s (38 atoms, 64 k-points, spin-polarised, light settings) on 16 vCPUs (AMD EPYC), summing to 2.0 min.", "r²SCAN relaxation, 2 runs (19 atoms, 5 steps): 12 s (112 k-points) and 28 s (400 k-points) on 16 vCPUs (AMD EPYC).", "r²SCAN single point with band energies (19 atoms, 175 k-points, bands at 98 k-points): 19 s on 16 vCPUs (AMD EPYC).", "Together these used 51 vCPU-minutes."]}}